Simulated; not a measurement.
{"formula": "Pd21Ge8", "space_group": "I4_1/a", "property": "vacancy", "of": {"defect": "Ge vacancy", "site": ["Ge", "16f", 0.0968, 0.0468, 0.677], "charge": 0}, "method": {"name": "r²SCAN supercell, relaxed in a fixed cell", "program": "dft", "known_error": "In 25 pure metals the vacancy's energy was 0.3 eV from the measured one on average and up to 1.1 eV off; no alloy or metallic compound was checked, and of magnetic compounds only two oxides, whose O vacancies were 0.3 and 0.9 eV too high."}, "notes": ["It is in a supercell of 58 atoms that repeats every 10.1 Å.", "In the compound the chemical potential of Ge is at most its element's, and wherever it is lower, the vacancy costs less by as much.", "An element's sites are numbered in the order in which the structure lists them."], "structure": {"origin_choice": 2, "cell": {"a": 13.143, "c": 10.067}, "sites": [["Pd", "4a", 0, 0.25, 0.125], ["Pd", "16f", 0.0143, 0.03, 0.1359], ["Pd", "16f", 0.0533, 0.3394, 0.7281], ["Pd", "16f", 0.0821, 0.3575, 0.3462], ["Pd", "16f", 0.0911, 0.0032, 0.4274], ["Pd", "16f", 0.2023, 0.4724, 0.1384], ["Ge", "16f", 0.0958, 0.3737, 0.9713], ["Ge", "16f", 0.0968, 0.0468, 0.677]], "relaxed_in": "r²SCAN", "starting_structure": "a calculated one from the Materials Project"}, "values": {"formation_energy_with_its_atom_put_in_its_element_eV": 2.45, "the_same_with_no_atom_moved_eV": 2.65, "element_as": "Ge (space group Fd-3m)", "change_of_net_moment_muB": 0.0}, "ground_state": {"method": "r²SCAN", "program": "dft", "energy_above_hull_meV_per_atom": 0, "magnetic_order": "none"}, "notes_on_the_results": {"notes": ["Of the sites that DFT relaxed, the cheapest is Ge2.", "Relaxing moves the nearest atoms: 10 Pd by between 0.18 Å inwards and 0.03 Å outwards.", "A learned potential (PET-OMat) gave DFT its first guesses, and found no other low minimum by pushing the atoms around this vacancy. Also relaxed: Ge1, 0.19 eV higher (its largest move is Pd's 0.15 Å). That comparison is only on the relaxation's coarser k-points."]}, "run_times": {"this_property": ["The learned potential PET-OMat, relaxations of a supercell with a vacancy (57 atoms, 2 defect positions): 2.2 min on 16 vCPUs (AMD EPYC).", "r²SCAN relaxation in a fixed cell, 2 runs (57 atoms, 3×3×3 k-mesh, 4 steps): 6 s each on one H100 GPU.", "r²SCAN relaxation in a fixed cell (58 atoms, 3×3×3 k-mesh, 4 steps): 2.5 min on 16 vCPUs (Intel Xeon Platinum 8488C).", "r²SCAN single point, 6 runs (57 atoms, 3×3×3 k-mesh): from 2.8 min to 13 min (spin-polarised) on 4 vCPUs, summing to 51 min.", "r²SCAN single point (57 atoms, 192 k-points): 4.3 min on 16 vCPUs (AMD EPYC).", "r²SCAN single point, 2 runs (58 atoms): 85 s (3×3×3 k-mesh) and 2.8 min (192 k-points) on 4 vCPUs (Intel Xeon 6975P-C).", "Together these used 6.1 vCPU-hours and 12 s of an H100.", "Its runs, timed or not, include those on the perfect crystal, but not any shared ones behind its element's energy."]}}